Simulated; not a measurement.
{"formula": "Sr6CaZr(BO3)6", "space_group": "R-3", "property": "point defect", "of": {"defect": "N on O's site", "site": ["O", "18f", 0.0449, 0.1601, 0.3819]}, "method": {"name": "r²SCAN supercell at one k-point, searched from several starting structures in PBEsol, relaxed in VASP, given its energies by single points in our DFT code, corrected for its size, and set against HSE06's band edges", "program": "VASP 6.6.1 for the supercells' structures, with our DFT code for their energies, our DFT code for the band edges and the permittivity, and pydefect 0.10.1 for the correction", "known_error": "Twenty-four acceptors' levels were 0.26 eV from measured ones on average, and mostly too deep; formation energies were 0.5 eV off for Schottky and Frenkel pairs, nearly all in halides, and a like calculation of neutral oxygen vacancies was 0.8 eV off. All those tests but the oxygen vacancies' had VASP's energies for the supercells, and not our DFT code's. The cells weren't relaxed again in our DFT code, which would usually change the energies only slightly. A capture's relaxation and emission peak are more sensitive to that."}, "notes": ["The remaining notes are on the crystal's structure and ground state.", "The gap in r²SCAN is typically 20 to 30% too narrow, by our tests."], "caution": "Some of these results are doubtful; see the notes after them.", "structure": {"cell": {"a": 12.298, "c": 9.349}, "sites": [["Sr", "18f", 0.0365, 0.4664, 0.3133], ["Ca", "3a", 0, 0, 0], ["Zr", "3b", 0, 0, 0.5], ["B", "18f", 0.0598, 0.1968, 0.2371], ["O", "18f", 0.006, 0.264, 0.1906], ["O", "18f", 0.0353, 0.8673, 0.1531], ["O", "18f", 0.0449, 0.1601, 0.3819]], "relaxed_in": "r²SCAN", "starting_structure": "a calculated one from the Materials Cloud three-dimensional crystals database, as copied in the data set Massive Atomic Diversity"}, "values": {"host_band_gap_eV": 6.08, "stable_charges": [1, 0, -1], "transition_levels": [{"charges": "+1/0", "above_valence_band_eV": null, "below_conduction_band_eV": null}, {"charges": "0/-1", "above_valence_band_eV": 2.25, "below_conduction_band_eV": 3.84}], "formation_energy_with_fermi_level_at_valence_band_top_eV": {"+1": null, "0": 2.64, "-1": 4.88}, "formation_energy_with_fermi_level_in_mid_gap_eV": 1.84, "growth_for_these_energies": {"favours_the_defect": "most", "chemical_potentials_from_elements_at_0_K_eV": {"N": -1.03, "O": -3.46}, "in_equilibrium_with": ["N₂ gas at 1000 K and 1 bar", "solid Sr₃(BO₃)₂ from the Materials Project", "solid Sr₂Zr₇O₁₆ from the Materials Project", "solid BN from the Materials Project", "solid Ca₃(BO₃)₂ from the Materials Project"]}, "unpaired_electrons": {"+1": null, "0": 1, "-1": 0}, "capture_of_a_carrier": {"charge_before": 0, "captures": "electron", "zero_phonon_line_eV": 3.84, "relaxation_energy_eV": null, "mean_phonon_energy_meV": null, "huang_rhys_factor": null, "classical_barrier_to_nonradiative_capture_eV": null, "emission_peak_if_radiative_eV": null, "emission_width_at_300_K_eV": null}}, "ground_state": {"method": "r²SCAN", "program": "our DFT code", "energy_above_hull_meV_per_atom": 0, "magnetic_order": "none"}, "notes_on_the_results": {"notes": ["Charges from +3 to −1 were calculated, in a supercell of 128 atoms whose images lie 12.3 Å apart. There, at one mean-value k-point, away from Γ, VASP relaxed 16 defect structures with PBEsol, and then, with r²SCAN, the best at each charge that the defect held. A relaxation stops, often at its first step in the second functional, once it is predicted to gain under 4 meV more in the first or 8 meV in the second, and that gain is counted. One that runs out of steps may have up to 50 meV left. The size correction (after Kumagai and Oba) uses a static permittivity of 11.7 to 12.0 by axis. Of three sites it is on the one that is lowest at a charge of −1, by 0.81 and 0.91 eV in PBEsol. Its other charges were started only there, and on another site its levels may differ.", "Aligned by the mean electrostatic potential, HSE06's valence-band top lies 0.84 eV below r²SCAN's, and its conduction-band bottom 0.39 eV above r²SCAN's, whose gap is 4.85 eV with the supercell's settings. Unless it is said below, a deep level stays put while those edges move, so its depth changes by that edge's shift.", "The formation energies and levels are from single points in our DFT code with r²SCAN, at the same k-point, on the structures that VASP relaxed: the perfect cell's and the defect's at charges of +1, 0 and −1. The elements' energies are our DFT code's too, as the chemical potentials are. The structures, the spins, the orbitals that decide which states count and the relaxation that follows a capture are VASP's. So are r²SCAN's own gap and band edges above, and the energy by which the perfect crystal traps a carrier, which therefore compares only roughly with the energies here.", "At a charge of −1, it has 1 B at 1.43 Å and 1 Zr at 1.98 Å, where O had 1 B at 1.41 Å and 1 Zr at 2.08 Å. At a charge of 0, with one unpaired electron and 69% of the atoms' spin on one N, it has 1 B at 1.44 Å and 1 Zr at 2.17 Å, where O had 1 B at 1.41 Å and 1 Zr at 2.08 Å. At a charge of +1, it has 1 B at 1.40 Å and 1 O at 1.69 Å, where O had 1 B at 1.41 Å and 1 Zr at 2.08 Å (of which 1 Zr is now 2.34 Å away), and lies 0.3 Å off the site.", "At a charge of 0 the defect can capture an electron from the conduction-band bottom, which frees 3.84 eV. The energy that the atoms then give to phonons is too sensitive to the small forces that were left on the initial structure, so it isn't given, and nor is what follows from it. Any error in HSE06's gap passes into these energies. The electron is taken from its band's edge, though by this method it first traps itself in this crystal, by 1.22 eV, which would lower the zero-phonon line by as much.", "N₂ and O₂ are taken as no richer than at 1000 K and 1 bar, and all else is at 0 K. With the Fermi level less than 1.20 eV below the conduction-band bottom its energy is below zero, so it would form until it had pushed the Fermi level back.", "The level (+1/0) lies inside r²SCAN's own valence band, and would leave the gap if it moved with that edge to HSE06's. By this method, the last hole at a charge of +1 is bound hardly more deeply, if at all, than one that traps itself in the perfect crystal, which gains 1.06 eV with its self-interaction avoided. So it may belong or pass to the host, and that charge may not be stable. Only the nearest neighbours are listed, so longer bonds may be left out. HSE06 often makes so wide a gap too narrow, by a few tenths of an eV or, in the widest, by over 2 eV, so levels may lie further from one edge or both than is given, and one just inside the true gap may be missed. The edges' error also passes into the formation energies of charged states, and of those with a shallow or localised carrier.", "With two or more holes, this defect may have a lower structure than the search found, since the atoms around it can then bond or move in more ways than were tried. So the values that this is likeliest to change aren't given, and the others are for the structures that were found."]}, "run_times": {"this_property": ["Our DFT code, r²SCAN single point (32 atoms, 3×3×3 k-mesh): 9 s on 4 vCPUs (Intel Xeon 6975P-C).", "Our DFT code, HSE06 single point with band energies (32 atoms, 3×3×3 k-mesh, bands at 1 k-point): 1.8 min on 16 vCPUs (AMD EPYC).", "Our DFT code, r²SCAN single point with band energies (32 atoms, 54 k-points, bands at 4 k-points): 10 s on 16 vCPUs (AMD EPYC).", "Our DFT code, r²SCAN DFPT Γ-point phonons, permittivity and Born charges with their ground state (32 atoms, 3×3×3 k-mesh, further k-points of its own for the field's response): 59 s on 16 vCPUs (AMD EPYC).", "pydefect, finite-size charge corrections, 17 runs: 2 to 4 s each on 4 vCPUs (AMD EPYC), summing to 54 s.", "Our DFT code, r²SCAN single point, 4 runs (128 atoms, 1 k-point): from 41 s to 3.4 min (spin-polarised) on 4 vCPUs (Intel Xeon), summing to 6.7 min.", "Its runs, timed or not, include those on the perfect crystal, and any on an element, but not those behind its hull of competing phases."]}}